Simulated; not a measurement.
{"formula": "YRuIrGa2", "space_group": "I-4m2", "property": "orbital make-up of the electronic states", "method": {"name": "r²SCAN, with Löwdin's projections of the states", "program": "our DFT code", "known_error": "In our tests on 61 crystals, our DFT code and VASP agreed within 0.05 eV on a centre and 1 point on a share nine times in ten, but another choice of orbitals often changes a share by 10 to 60% of itself, and typically moves a centre by 0.1 eV, or by 0.3 for an early metal's d and 0.7 for a metal's p."}, "notes": ["Our DFT code projects the states on free atoms' orbitals, made orthogonal by Löwdin's method, and our own script averages over energy, so counts and shares are approximate.", "A shell's centre is the mean energy of the middle 80% of its filled states, over all its element's atoms, and its marks are the means around their 10% and 90% points. Its count includes its share of the bonds, so a formally empty shell has one too.", "Energies are from the Fermi level, and states are counted down to −12 eV, or −17 for Y 4d, Ga 4s and Ga 4p. A shell may have gaps between its marks, so its centre is a mean and needn't be a level. Weight in a distant band can pull a mark far out, and the centre too.", "Densities of states are of both spins, and are converged to about 5%, except beside narrow peaks and in dips. Those at the Fermi level are averaged over about 0.1 eV, so beside a steep edge they take in its tail.", "The rest of the states lies in shells that aren't named, such as most elements' outer s, or in no orbital, as between the atoms. Most metals' empty p shells aren't projected on, so their neighbours' counts and shares take in part of that weight.", "The d shell of Y is wide enough to take in part of the neighbours' states, so its weight in the filled states and at the Fermi level can be too high.", "These states are calculated without spin–orbit coupling, which would split Ir 5d."], "values": {"filled_shells": {"Y 4d": {"electrons_per_atom": 1.8, "centre_eV": -2.66, "lower_mark_eV": -6.8, "upper_mark_eV": -0.6}, "Ru 4d": {"electrons_per_atom": 7.5, "centre_eV": -1.83, "lower_mark_eV": -4.2, "upper_mark_eV": -0.6}, "Ir 5d": {"electrons_per_atom": 8.1, "centre_eV": -2.56, "lower_mark_eV": -4.5, "upper_mark_eV": -0.9}, "Ga 4s": {"electrons_per_atom": 1.1, "centre_eV": -7.13, "lower_mark_eV": -8.8, "upper_mark_eV": -3.0}, "Ga 4p": {"electrons_per_atom": 2.3, "centre_eV": -3.07, "lower_mark_eV": -6.2, "upper_mark_eV": -0.7}}, "states_at_the_fermi_level_per_eV_per_atom": 0.24, "mean_states_per_eV_per_atom_in_ranges_from_the_fermi_level": {"−1.5 to 0 eV": 0.92, "−0.3 to 0 eV": 0.33, "0 to 0.3 eV": 0.39, "0 to 1.5 eV": 0.38}, "shares_at_the_fermi_level_percent": {"Ga 4p": 37, "Ru 4d": 25, "Y 4d": 18, "Ir 5d": 11, "Ga 4s": 2, "the rest": 6}, "states_at_the_fermi_level_per_eV_per_atom_of_its_element": {"Y 4d": 0.22, "Ru 4d": 0.3, "Ir 5d": 0.14, "Ga 4s": 0.014, "Ga 4p": 0.22}}, "structure": {"cell": {"a": 4.332, "c": 9.5}, "sites": [["Y", "2a", 0, 0, 0], ["Ru", "2c", 0, 0.5, 0.25], ["Ir", "2d", 0, 0.5, 0.75], ["Ga", "4e", 0, 0, 0.3683]], "relaxed_in": "r²SCAN", "starting_structure": "a calculated one from the Alexandria database"}, "ground_state": {"method": "r²SCAN", "program": "our DFT code", "energy_above_hull_meV_per_atom": 59, "magnetic_order": "none"}, "notes_on_the_results": {"notes": ["Within 1.5 eV of the Fermi level the density of states, per eV and atom and averaged over about 0.1 eV, is highest (1.31) at −1.05 eV. Within 1.5 eV of the Fermi level it is lowest (0.24) at −0.05 eV."]}, "run_times": {"this_property": ["Our DFT code, r²SCAN single point with density of states (5 atoms, 9×9×9 k-mesh, 17×17×17 k-mesh for the density of states): 2.7 min on 4 vCPUs (Intel Xeon)."]}}